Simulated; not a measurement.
{"formula": "Ca2AgCoF8", "space_group": "Cmmm", "property": "band gap", "method": {"name": "HSE06, without phonons or spin–orbit coupling", "program": "dft", "known_error": "In our tests HSE06 and r²SCAN disagreed on which magnets are half-metals, as on Co₂MnSi and Co₂FeSi, and we have no test of one spin's gap against measurement."}, "notes": ["HSE06 exaggerates a metal's splitting of the spins, and can make a half-metal of one that really has no such gap, or no moments.", "The calculation keeps the crystal's symmetry, so it could miss a gap that needs orbitals or charges to order, or atoms to pair.", "The remaining notes are on the crystal's structure and ground state.", "r²SCAN+U can choose the wrong magnetic order, or give one to a crystal that really has none."], "caution": "The crystal's structure or ground state is in some doubt; see the notes after the results.", "structure": {"cell": {"a": 6.942, "b": 7.083, "c": 7.07}, "sites": [["Ag", "2a", 0, 0, 0], ["Ca", "4l", 0, 0.5, 0.2572], ["Co", "2d", 0, 0, 0.5], ["F", "4g", 0.3076, 0, 0], ["F", "4h", 0.2882, 0, 0.5], ["F", "8n", 0, 0.1851, 0.2925]], "relaxed_in": "r²SCAN+U (U = 2.3 eV on Co)", "starting_structure": "a calculated one from the Alexandria database"}, "values": {"band_gap_eV": 0.0, "gap_of_one_spin_eV": 5.6, "sizes_of_the_largest_moments_within_atomic_spheres_μB": {"Co": 3.06, "Ag": 0.25}}, "ground_state": {"method": "r²SCAN+U", "program": "dft", "energy_above_hull_meV_per_atom": 58, "band_gap_eV": 0.0, "magnetic_order": "ferromagnetic", "kind_of_order_is_decided_in_this_method": false}, "notes_on_the_results": {"notes": ["The bands touch, cross or nearly do, so any gap is under 0.05 eV.", "The band edges aren't followed once the gap has closed, so how far the bands overlap or have crossed is unknown.", "It is a half-metal in HSE06: the majority spin has a gap of 5.60 eV, with the Fermi level about 1.3 eV above the gap's lower edge.", "In r²SCAN+U it is a half-metal too.", "The remaining notes are on the crystal's structure and ground state.", "The magnetic order is undecided, since the lowest states are too close to rank with confidence.", "The crystal comes out as a metal with its U, which suits insulators: a U favours moments, and an order of charges or orbitals that would open a gap can be missed."]}, "run_times": {"this_property": ["HSE06 single point with band energies, 2 runs (12 atoms, 108 k-points, bands at 12 k-points, spin-polarised): 9.8 to 11 min each on 16 vCPUs (AMD EPYC).", "PBEsol+U single point, 2 runs (12 atoms, 16 k-points, spin-polarised): 6 to 10 s each on 4 vCPUs (AMD EPYC).", "PBEsol+U search for the lowest filling of the orbitals (12 atoms, 16 k-points, spin-polarised, light settings): 2.1 min on 4 vCPUs (AMD EPYC).", "Together these used 5.6 vCPU-hours."]}}